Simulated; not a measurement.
{"formula": "Cu6Zn3As4S12", "space_group": "R3", "property": "point defect", "of": {"defect": "Cu vacancy", "site": ["Cu", "9b", 0.037, 0.592, 0]}, "method": {"name": "DD-RSH-CAM supercell at one k-point, with the atoms held where r²SCAN left them after a search in PBEsol, and corrected for its size", "program": "VASP 6.6.1, with our DFT code for the band gap and the permittivities, and pydefect 0.10.1 for the correction"}, "notes": ["The remaining notes are on the crystal's structure and ground state.", "r²SCAN puts Cu's and Ag's filled d levels too high, so such a compound's gap is typically 0.6 to 1.1 eV too narrow, and can close."], "caution": "Some of these results are doubtful; see the notes after them.", "values": {"host_band_gap_eV": 1.95, "stable_charges": [0, -1], "transition_levels": [{"charges": "0/-1", "above_valence_band_eV": 0.39, "below_conduction_band_eV": 1.56}]}, "structure": {"cell": {"a": 13.43, "c": 9.141}, "sites": [["Cu", "9b", 0.037, 0.592, 0], ["Cu", "9b", 0.0526, 0.1674, 0.6776], ["Zn", "9b", 0.1067, 0.3584, 0.9963], ["As", "3a", 0, 0, 0.3121], ["As", "9b", 0.1629, 0.1168, 0.9969], ["S", "9b", 0.0311, 0.5977, 0.7501], ["S", "9b", 0.0453, 0.1694, 0.4274], ["S", "9b", 0.1052, 0.3551, 0.7393], ["S", "9b", 0.1921, 0.1317, 0.7541]], "relaxed_in": "r²SCAN", "starting_structure": "a calculated one from the Materials Cloud three-dimensional crystals database, as copied in the data set Massive Atomic Diversity"}, "ground_state": {"method": "r²SCAN", "program": "our DFT code", "energy_above_hull_meV_per_atom": 32, "magnetic_order": "none"}, "notes_on_the_results": {"notes": ["Charges from +1 to −1 were calculated, in a supercell of 50 atoms whose images lie 9.9 Å apart. There, at one mean-value k-point, away from Γ, VASP relaxed seven defect structures with PBEsol, and then, with r²SCAN, the best at each charge that the defect held. A relaxation stops, often at its first step in the second functional, once it is predicted to gain under 4 meV more in the first or 8 meV in the second, and that gain is counted. One that runs out of steps may have up to 50 meV left. The size correction (after Kumagai and Oba) uses a static permittivity of 12.1 to 12.3 by axis. Of two sites it is on the one that is lowest at a charge of −1, by 0.05 eV in PBEsol. Its other charges were started only there, and on another site its levels may differ.", "VASP then ran DD-RSH-CAM on two of the defect's structures and on the perfect cell, with the atoms held. Those are the states that were stable in r²SCAN or might become so, and the hybrid hasn't tested any other charge. The valence-band top is the perfect cell's highest level, moved by r²SCAN's step from its k-point to the true top, and the gap of 2.0 eV is DD-RSH-CAM's by our DFT code. DD-RSH-CAM's share of exact exchange falls from 100% at short range to 10% at long range, which is the inverse of the crystal's electronic permittivity, and is half way between at 0.4 Å. In our tests DD-RSH-CAM gives Cu₂O its measured gap, but makes those of CuCl, CuBr and CuI 0.5 to 0.8 eV too wide.", "As the Fermi level rises through the gap, the defect's charge goes from 0 to −1. (0/−1) lies 0.39 eV above the valence-band top and 1.56 eV below the conduction-band bottom. No positive state was found to be stable in the gap.", "Counting from the valence-band top, the study from r²SCAN's energies, in HSE06's gap of 1.6 eV, has (0/−1) shallow, about 0.069 eV from the valence-band top by a hydrogen-like model.", "At a charge of −1, its 4 nearest S (at first 2.29 Å away) move about 0.05 Å inwards. At a charge of 0, with one unpaired electron and 81% of the atoms' spin on one Cu, its 4 nearest S (at first 2.29 Å away) move by under 0.05 Å on average.", "At a charge of 0, DD-RSH-CAM leaves a force of 0.8 eV/Å, net of any in the perfect cell, on an atom, so that state might gain up to some tenths of an eV by relaxing."], "on_the_method": {"known_error": "This sort of defect wasn't checked systematically, but donors' levels deeper than 0.1 eV were 0.4 eV from measured ones on average, and anion vacancies' 0.2 eV."}}, "run_times": {"this_property": ["Our DFT code, r²SCAN DFPT permittivity and Born charges with their ground state (25 atoms, 4×4×4 k-mesh, further k-points of its own for the field's response): 2.6 min on 16 vCPUs (AMD EPYC).", "Our DFT code, RPA@r²SCAN dielectric matrix at one q-point with its ground state (25 atoms, 1 k-point, 1,985 empty bands, 150 eV screening cutoff): 65 s on 16 vCPUs (AMD EPYC).", "Our DFT code, DD-RSH-CAM single point (25 atoms, 28 k-points): 5.3 min on 16 vCPUs (AMD EPYC).", "Our DFT code, DD-RSH-CAM's screened stand-in single point with band energies (25 atoms, 28 k-points, bands at 2 k-points): 5.9 min on 16 vCPUs (AMD EPYC).", "Our DFT code, r²SCAN single point (25 atoms, 3×3×3 k-mesh): 21 s on 4 vCPUs (AMD EPYC).", "Our DFT code, HSE06 single point with band energies (25 atoms, 28 k-points, bands at 2 k-points): 4.5 min on 16 vCPUs (AMD EPYC).", "Our DFT code, r²SCAN single point with band energies (25 atoms, 54 k-points, bands at 4 k-points): 17 s on 16 vCPUs (AMD EPYC).", "Our DFT code, r²SCAN DFPT Γ-point phonons, permittivity and Born charges with their ground state (25 atoms, 4×4×4 k-mesh, further k-points of its own for the field's response): 6.5 min on 16 vCPUs (AMD EPYC).", "pydefect, finite-size charge corrections, 7 runs: 2 to 3 s each on 4 vCPUs (AMD EPYC), summing to 15 s.", "Its runs, timed or not, include those on the perfect crystal, and the semilocal search for the defect's structures."]}}